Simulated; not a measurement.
{"formula": "Y6SiAs2S3", "space_group": "C2/m", "property": "plasma frequency and Fermi velocity", "method": {"name": "r²SCAN", "program": "The DFT code and BoltzTraP2 26.3.1", "known_error": "In our tests on 28 metals, its plasma frequencies missed the measured ones by 13% in the median and were mostly too high, most of all in the magnets Fe and FeSn, at 1.7 and 2.6 times the measured."}, "notes": ["BoltzTraP2 interpolated the bands from 614 irreducible k-points. The sums over the Fermi surface are at 300 K, without spin–orbit coupling. The plasma frequency is Drude's, unscreened. All electrons are taken to have one mean free path λ, which isn't calculated. Correlations that make electrons heavier are left out."], "values": {"plasma_frequency_eV": 4.21, "rms_fermi_velocity_1e5_m_per_s": 7.89, "resistivity_times_mean_free_path_1e-16_ohm_m2": 22.5, "lowest_plasma_frequency_eV": 4.15, "highest_plasma_frequency_eV": 4.25, "resistivity_times_mean_free_path_along_best_axis_1e-16_ohm_m2": 21.4, "resistivity_times_mean_free_path_along_worst_axis_1e-16_ohm_m2": 23.6}, "structure": {"cell": {"a": 17.544, "b": 4.031, "c": 8.052, "beta": 102.94}, "sites": [["Y", "4i", 0.1639, 0, 0.0815], ["Y", "4i", 0.1665, 0, 0.5828], ["Y", "4i", 0.4996, 0, 0.2448], ["Si", "2a", 0, 0, 0], ["As", "4i", 0.3327, 0, 0.6654], ["S", "2c", 0, 0, 0.5], ["S", "4i", 0.332, 0, 0.1676]], "relaxed_in": "r²SCAN", "starting_structure": "a calculated one from the Alexandria database"}, "ground_state": {"method": "r²SCAN", "program": "dft", "energy_above_hull_meV_per_atom": 18, "magnetic_order": "none"}, "notes_on_the_results": {"notes": ["The plasma frequency is 4.25 eV along b, 4.23 at 16° from the normal to the bc plane and 4.15 at 16° from c, with a root mean square of 4.21. On their own k-mesh, these sums have 0.25 states per eV and atom at the Fermi level.", "The resistivity times λ is 21.4 × 10⁻¹⁶ Ω m² along b, 22.7 at 30° from the normal to the ab plane and 23.6 at 8° from [10−1], with a harmonic mean of 22.5."]}, "run_times": {"this_property": ["r²SCAN single point with band energies, 5 runs (12 atoms, 200 k-points): from 13 s (bands at 82 k-points) to 25 s (bands at 614 k-points) on 16 vCPUs (AMD EPYC), summing to 95 s.", "BoltzTraP2, band interpolation and Boltzmann transport, 3 runs (12 atoms, 3 bands): from 4 s (82 irreducible k-points) to 5 s (614 irreducible k-points) on 4 vCPUs (AMD EPYC), summing to 13 s.", "Together these used 26 vCPU-minutes."]}}